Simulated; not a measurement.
{"step": "Al(CH3)I* → AlI* + CH3*", "face": "θ-CuAl₂(001)", "about": "Part of a network of reactions for the thermal atomic layer deposition of CuAl2 on itself. The slab was cut from the crystal at rev-vdW-DF2's lattice (a = 6.044, c = 4.870 Å), and is 7.1 Å thick, with its lowest 55% of atoms held and Al outermost. In rev-vdW-DF2 it had the lowest surface energy of 29 endings of 9 low-index faces that aren't polar, each in its smallest cell, at chemical potentials midway between those of the film's equilibria with its two neighbouring solids. In rev-vdW-DF2's tests of this slab with Cl, CO and an adatom, a finer k-mesh than the energies' moved an energy of adsorption by up to 0.07 eV (5.8%), a wider cell (where the site was the same) by 0.02 eV (1.8%), and more held layers by 0.10 eV (8.0%), where the percentages are of those energies' mean size. The film is taken to be this form of the crystal, though it may grow in another, or be amorphous.", "method": "Plane-wave PAW DFT in our DFT code. rev-vdW-DF2 made the structures and vibrations, from starts that learned potentials proposed, and r²SCAN+rVV10, optB88-vdW and RPBE are single points on those structures. optB88-vdW is close kin to rev-vdW-DF2, so their agreement shows little, and RPBE has no dispersion, so it binds large fragments too weakly. A star marks what is adsorbed. Each fragment is alone in its cell on a clean face, where a film that grows is crowded and rough. Energies are electronic, with no zero-point energy unless they say so. The slab is Al64Cu24, with its lowest 48 atoms held, in a cell of 1.46 nm² by 25 Å, with a dipole correction. Its k-mesh is 3×3 for structures and 3×3 for energies, which are extrapolated from a Gaussian smearing of 0.2 eV. Each energy had a search for lower electronic states. rev-vdW-DF2's also tested for a magnet, and the other methods have spin only where it found one. Wavenumbers are with the slab held still, so by the reduced mass the stretch of a bond to one of its atoms is too low, by up to about half where that atom is much the lighter. Reactants and products are each at their lowest found, and apart, from runs that aren't among those timed here. Atoms count as bonded within 1.22 times the sum of their covalent radii plus 0.1 Å, and hollows of different stacking aren't told apart.", "search": "The learned potential PET-MAD began 18 scans and 40 guesses with the bonds half made, and refined the lowest, which it also tried at 24 other places. Another learned potential climbed from 32 copies of the lowest tops. DFT tried 4 of the lowest paths, and a lower one may exist. Moves between sites and conformers are taken to be faster than the step. One calculator jumped between all these structures, which is the likely cause of any warning on its trajectory's energy.", "known_errors": ["Against 15 barriers of small molecules on Ru, Rh, Ir and NiAl, derived from measurements (three are those of functionals that match molecular beams, one of them RPBE), the mean absolute error was 0.41 eV (46% of the mean size) in rev-vdW-DF2, 0.50 (55%) in r²SCAN+rVV10, 0.35 (39%) in optB88-vdW and 0.16 (18%) in RPBE. On average rev-vdW-DF2 put the 7 from the gas 0.56 eV (77%) too low, the 5 splittings on the surface 0.29 eV (31%) too low and the 3 recombinations 0.28 eV (22%) too high. In rev-vdW-DF2, 29 differences between them of over 0.2 eV (0.87 on average) were 58% off, and 86% had the right sign. So rev-vdW-DF2 missed our pass mark (0.2 eV and 25%, with differences under 50% off and 85% right in sign). RPBE met it. Trends between faces are barely tested. No measured case had a halogen, a precursor or a large ligand, or was on Mo or a silicide.", "In all 26 whole reactions that were checked against tabulated enthalpies (of metal halides, carbonyls and RuO₄), all four methods put the way from the gaseous precursor to the film too far uphill, by a mean 1.6 to 1.9 eV a molecule (47% to 57% of the mean size). Their spread doesn't show this error, and how it's shared among the steps is unknown.", "A random 162 steps were searched again on PET-MAD alone, about three times as hard and from another seed. In rev-vdW-DF2 its top was over 0.1 eV lower (about 14% of a typical barrier) in 24, and that much higher in 11. Only 10 of the lower ones were converged saddles that lead to the products, and those were at most 0.5 eV lower.", "As a test of the program alone, VASP made r²SCAN+rVV10 single points on the same structures for 1099 steps of smaller fragments without spin. Its barriers differed from our DFT code's by a mean 0.004 eV (0.6% of their mean size), and by at most 0.03."], "outcome": "The top is a saddle that was converged on DFT's forces, with a negative curvature along its mode. DFT relaxations from its two sides gave the structures before and after it. Those could stop at 0.05 eV/Å, so either may be a shelf and no true minimum.", "top_above_the_reactants_eV": {"rev-vdW-DF2": 0.6, "r²SCAN+rVV10": 0.6, "optB88-vdW": 0.7, "RPBE": 0.77, "range": "0.17 eV, 25% of their mean size (0.10 eV without RPBE)"}, "reaction_energy_eV": {"rev-vdW-DF2": 0.23, "r²SCAN+rVV10": 0.33, "optB88-vdW": 0.29, "RPBE": 0.26, "range": "0.10 eV, 36% of their mean size (0.10 eV without RPBE)", "signs": "agree"}, "rates": {"about": "By transition-state theory, at kT/h over the highest in free energy of the top and the two sides, with no tunnelling, diffusion or count of equivalent paths. Where two fragments meet, a constant is per site, and is to be multiplied by both coverages. The adsorbate's atoms vibrate harmonically on a rigid slab, with imaginary modes and those under 50 cm⁻¹ raised to that, which understates the entropy of what is loosely bound.", "°C": [200, 300, 400], "forward": {"rev-vdW-DF2_zero_point_change_to_the_top_eV": -0.02, "rev-vdW-DF2_prefactor_over_the_top_at_300_°C_per_s": "7.3e+11", "log10_rate_constant_per_s": {"rev-vdW-DF2": [5.7, 6.8, 7.6], "r²SCAN+rVV10": [5.7, 6.8, 7.6], "optB88-vdW": [4.6, 5.9, 6.8], "RPBE": [3.9, 5.3, 6.2], "range": [1.8, 1.5, 1.4], "range_without_RPBE": [1.1, 0.9, 0.8]}}, "backward": {"rev-vdW-DF2_zero_point_change_to_the_top_eV": -0.01, "rev-vdW-DF2_prefactor_over_the_top_at_300_°C_per_s": "4.8e+11", "log10_rate_constant_per_s": {"rev-vdW-DF2": [7.8, 8.5, 9.0], "r²SCAN+rVV10": [8.9, 9.4, 9.7], "optB88-vdW": [7.4, 8.2, 8.7], "RPBE": [6.3, 7.2, 7.9], "range": [2.6, 2.2, 1.8], "range_without_RPBE": [1.5, 1.2, 1.0]}}}, "in_rev-vdW-DF2": {"apart": {"Al(CH3)I*": "Al to 2 Al; I to 1 Al", "AlI*": "Al to 4 Al and 1 Cu; I to 1 Al", "CH3*": "C to 1 Al"}, "along_the_path": {"before": {"eV_against_the_top_on_the_structures_mesh": -0.36, "parting_Al1–C2_Å": 1.99, "bonded": "Al to 4 Al and 1 Cu; I to 1 Al"}, "top": {"eV_against_the_top_on_the_structures_mesh": 0.0, "parting_Al1–C2_Å": 2.5, "bonded": "Al to 4 Al and 1 Cu; C to 1 Al; I to 1 Al"}, "after": {"eV_against_the_top_on_the_structures_mesh": -0.12, "parting_Al1–C2_Å": 3.36, "bonded": "Al to 4 Al and 1 Cu; C to 1 Al; I to 1 Al"}}, "at_the_top": {"bonds_to_the_slab_Å": {"Al1–Cu(s)": [2.53], "Al1–Al(s)": [2.6, 2.75, 2.75, 3.01], "C2–Al(s)": [2.1], "I6–Al(s)": [2.86]}, "own_bonds_Å": {"Al1–C2": 2.5, "C2–H3": 1.11, "C2–H4": 1.1, "C2–H5": 1.1, "Al1–I6": 2.75}, "bader_charge_e": -0.71, "bader_charges_e": {"Al1": 0.78, "C2": -0.8, "H3": -0.02, "H4": 0.02, "H5": 0.01, "I6": -0.7}, "work_function_eV": {"clean": 4.06, "with_it": 4.14}, "d_band_centre_of_the_bonded_atoms_when_clean_eV": -3.8, "largest_move_of_a_slab_atom_Å": 0.41, "wavenumbers_cm-1": "57i 28 56 84 144 179 183 198 279 383 548 630 1179 1361 1379 2881 2938 3014", "structure_Å": "Al1 0.00 0.00 1.61; C2 -1.27 -2.01 2.38; H3 -1.31 -1.15 3.08; H4 -0.66 -2.78 2.88; H5 -2.32 -2.35 2.34; I6 2.04 -1.18 3.02; Cu(s) 0.26 -0.28 -0.90; Al(s) 1.32 1.90 0.12; Al(s) 2.34 -1.24 0.18; Al(s) -1.98 0.87 0.17; Al(s) -0.87 -2.29 0.34"}}, "run_times": ["a search for a fragment's poses with the learned potential PET-MAD (94 atoms): 398 s on 16 vCPUs (AMD EPYC).", "a search for a step's saddles with the learned potential PET-MAD (94 atoms): 671 s on 16 vCPUs (AMD EPYC).", "rev-vdW-DF2 search for a saddle and its ends in our DFT code, with the learned potential PET-MAD choosing the steps, 2 runs (94 atoms): 932 to 1,755 s each on 16 vCPUs (AMD EPYC).", "rev-vdW-DF2 relaxation of a slab in our DFT code (88 atoms): 45 s on 16 vCPUs (AMD EPYC).", "rev-vdW-DF2 single point on a slab in our DFT code, with a search for lower electronic states, 3 runs (88 to 94 atoms): 29 to 305 s each on 16 vCPUs (AMD EPYC).", "r²SCAN+rVV10 single point on a slab in our DFT code, with a search for lower electronic states, 2 runs (88 to 94 atoms): 112 to 217 s each on 16 vCPUs (AMD EPYC).", "optB88-vdW single point on a slab in our DFT code, with a search for lower electronic states, 2 runs (88 to 94 atoms): 32 to 55 s each on 16 vCPUs (AMD EPYC).", "RPBE single point on a slab in our DFT code, with a search for lower electronic states, 2 runs (88 to 94 atoms): 34 to 44 s each on 16 vCPUs (AMD EPYC).", "searches for saddles and their ends with a learned potential, and not DFT (94 atoms): 7 s on one shared H100.", "rev-vdW-DF2 force constants of an adsorbate by finite differences in our DFT code (94 atoms): 1,039 s on 16 vCPUs (AMD EPYC)."]}